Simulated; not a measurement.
{"formula": "Cs3Ac2NpSe6", "space_group": "C2/m", "property": "Mössbauer parameters", "of": {"nucleus": "237Np"}, "method": {"name": "r²SCAN+rVV10", "program": "dft", "known_error": "In our tests its isomer shifts missed 6 measured ones by 6 mm/s on average, of a range of 92."}, "notes": ["The parameters are for atoms at rest. They are calculated with harder PAW data than usual. Velocities are for the γ ray of 59.54 keV. The coupling is eQVzz, for the ground level's tabulated quadrupole moment Q of +3886 mb (Stone, IAEA, INDC(NDS)-0833, 2021).", "The isomer shift is against NpAl₂, from the density at the nucleus by a straight line that is fitted to the measured shifts of 6 sites. So few sites, of which only one is in a metal, make the known error itself unsure. The one of Np(VI) was missed by 16 mm/s when it was left out of the fit. We haven't compared this nucleus's calculated couplings with measured ones.", "Spin–orbit coupling is left out, which can move the gradients at and beside Np. In our tests it moved some heavy elements' by next to nothing, and Bi's in Bi₂Se₃ by over half.", "The gradients are those of the magnetic state, whose order, uneven filling of the orbitals or slight distortion can give a site a gradient or an asymmetry that the structure's symmetry forbids.", "The remaining notes are on the crystal's structure and ground state.", "A partly filled 5f shell has several states in r²SCAN, and a calculation can end in one that is up to 0.1 eV per atom above the lowest, with another gap and another ranking of the magnetic orders.", "The ground state's moments on neptunium are the spins alone, without the orbital moments that spin–orbit coupling brings. The real moments on neptunium, and their order, may be quite different, or they may vanish.", "r²SCAN puts the filled 5f levels of neptunium too high and the empty ones too low, so the real gap may be much wider than r²SCAN's.", "With spin–orbit coupling a gap in r²SCAN+rVV10 is usually too narrow, so it needn't be nearer the real one than the gap without.", "r²SCAN+rVV10 can choose the wrong magnetic order, or give one to a crystal that really has none."], "caution": "The crystal's structure or ground state is in some doubt; see the notes after the results.", "structure": {"cell": {"a": 7.821, "b": 13.545, "c": 8.738, "beta": 107.34}, "sites": [["Cs", "2a", 0, 0, 0], ["Cs", "4g", 0, 0.3309, 0], ["Ac", "4h", 0, 0.1663, 0.5], ["Np", "2d", 0, 0.5, 0.5], ["Se", "4i", 0.2448, 0, 0.6969], ["Se", "8j", 0.2257, 0.3397, 0.6955]], "relaxed_in": "r²SCAN+rVV10", "starting_structure": "a calculated one from the Alexandria database"}, "values": {"sites": {"Np": {"isomer_shift_mm_per_s": 25, "quadrupole_coupling_mm_per_s": null}}}, "ground_state": {"method": "r²SCAN+rVV10", "program": "dft", "energy_above_hull_meV_per_atom": 6, "magnetic_order": "antiferromagnetic"}, "notes_on_the_results": {"notes": ["At Np the calculation gives a quadrupole coupling eQVzz of +19.28 mm/s, from Vzz = +9.85 at 57° to its shortest bond (to Se) and η = 0.07, with Vzz in 10²¹ V/m².", "No quadrupole coupling is given as a value, since the f shell may be partly filled, and this calculation can't be relied on for which of its orbitals are filled.", "No hyperfine field is given, since at Np it usually comes mostly from the 5f electrons' orbital moment, which needs spin–orbit coupling.", "The remaining notes are on the crystal's structure and ground state.", "The ground state's band edges weren't searched for again with spin–orbit coupling, so its gap with that may be too wide."]}, "run_times": {"this_property": ["r²SCAN+rVV10 single point with electric field gradients (24 atoms, 64 k-points, spin-polarised, 800 eV cutoff): 9.9 min on 32 vCPUs (AMD EPYC)."]}}